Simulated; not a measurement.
{"formula": "CsMnZr6I14", "space_group": "Cmce", "property": "orbital make-up of the electronic states", "method": {"name": "r²SCAN+rVV10, with Löwdin's projections of the states", "program": "our DFT code", "known_error": "In our tests on 61 crystals, our DFT code and VASP agreed within 0.05 eV on a centre and 1 point on a share nine times in ten, but another choice of orbitals often changes a share by 10 to 60% of itself, and typically moves a centre by 0.1 eV, or by 0.3 for an early metal's d and 0.7 for a metal's p."}, "notes": ["Our DFT code projects the states on free atoms' orbitals, made orthogonal by Löwdin's method, and our own script averages over energy, so counts and shares are approximate.", "A shell's centre is the mean energy of the middle 80% of its filled states, over all its element's atoms, and its marks are the means around their 10% and 90% points. Its count includes its share of the bonds, so a formally empty shell has one too.", "Energies are from the valence-band top, and states are counted down to −12 eV, or −17 for Cs 5p, Zr 4d and I 5p. A shell may have gaps between its marks, so its centre is a mean and needn't be a level. Weight in a distant band can pull a mark far out, and the centre too.", "The shares of the highest filled and the lowest empty state are means over any states that are degenerate with them. Those within 0.3 eV can differ, since a flatter band nearby can outweigh that state.", "The rest of the states lies in shells that aren't named, such as most elements' outer s, or in no orbital, as between the atoms. Most metals' empty p shells aren't projected on, so their neighbours' counts and shares take in part of that weight.", "The empty d shell of Cs isn't projected on, so the other atoms' shares take in part of that weight.", "These states are calculated without spin–orbit coupling, which would split Cs 5p and I 5p.", "The remaining notes are on the crystal's structure and ground state.", "The gap of a halide in r²SCAN+rVV10 is typically 25 to 35% too narrow, by our tests."], "structure": {"cell": {"a": 16.135, "b": 14.437, "c": 13.162}, "sites": [["Cs", "4a", 0, 0, 0], ["Mn", "4b", 0.5, 0, 0], ["Zr", "8f", 0, 0.14, 0.3967], ["Zr", "16g", 0.1103, 0.0677, 0.6111], ["I", "8d", 0.2471, 0, 0], ["I", "8e", 0.25, 0.3459, 0.25], ["I", "8f", 0, 0.1606, 0.7603], ["I", "16g", 0.1253, 0.0886, 0.2484], ["I", "16g", 0.1257, 0.2456, 0.5052]], "relaxed_in": "r²SCAN+rVV10", "starting_structure": "a measured one from the Crystallography Open Database"}, "values": {"filled_shells": {"Cs 5p": {"electrons_per_atom": 6.0, "centre_eV": -8.98, "lower_mark_eV": -9.0, "upper_mark_eV": -8.9}, "Mn 3d": {"electrons_per_atom": 5.8, "centre_eV": -1.21, "lower_mark_eV": -1.9, "upper_mark_eV": -0.7}, "Zr 4d": {"electrons_per_atom": 2.9, "centre_eV": -2.13, "lower_mark_eV": -5.9, "upper_mark_eV": -0.1}, "I 5p": {"electrons_per_atom": 5.3, "centre_eV": -2.99, "lower_mark_eV": -4.4, "upper_mark_eV": -1.4}}, "shares_within_0.3_eV_of_the_valence_band_top_percent": {"Zr 4d": 73, "I 5p": 13, "Mn 3d": 1, "the rest": 13}, "shares_within_0.3_eV_of_the_conduction_band_bottom_percent": {"Zr 4d": 72, "I 5p": 21, "the rest": 6}, "shares_of_the_highest_filled_state_percent": {"Zr 4d": 73, "I 5p": 14, "the rest": 12}, "shares_of_the_lowest_empty_state_percent": {"Zr 4d": 75, "I 5p": 20, "the rest": 6}}, "ground_state": {"method": "r²SCAN+rVV10", "program": "our DFT code", "energy_above_hull_meV_per_atom": 0, "magnetic_order": "none"}, "notes_on_the_results": {"notes": ["The highest energy at which Cs 5p holds most of the states is −8.92 eV, and the next band begins 3.80 eV above that."]}, "run_times": {"this_property": ["Our DFT code, r²SCAN+rVV10 single point with density of states (44 atoms, 3×3×3 k-mesh, 180-point k-mesh for the density of states): 9.4 min on 16 vCPUs (Intel Xeon)."]}}